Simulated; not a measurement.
{"formula": "CaIn2HfO6", "space_group": "R3", "property": "elastic stiffness", "method": {"name": "r²SCAN, from the stresses under strains of about 1% with the atoms relaxed, at 0 K", "program": "dft", "known_error": "In our tests of r²SCAN on semiconductors and insulators without moments, the bulk modulus was typically 6% from the measured one (167 crystals), and the shear modulus 4%, mostly too high (57)."}, "notes": ["The constants are the independent ones, in Voigt's notation, with x along a and y in the plane of a and b.", "The first three moduli are a polycrystal's, as Hill's means of Reuss's and Voigt's bounds, and they give the sound speeds and the Debye temperature. The hydrostatic bulk modulus is a single crystal's, in the limit of zero pressure. The minimum conductivity is Cahill's estimate of what vibrations alone would carry in the same solid fully disordered, at high temperature, and isn't the crystal's.", "An elastically stable crystal can still have unstable vibrations.", "The values leave out spin–orbit coupling.", "The remaining notes are on the crystal's structure and ground state.", "The gap in r²SCAN is typically 20 to 30% too narrow, by our tests."], "structure": {"cell": {"a": 5.548, "c": 14.742}, "sites": [["Ca", "3a", 0, 0, 0], ["In", "3a", 0, 0, 0.2171], ["In", "3a", 0, 0, 0.7197], ["Hf", "3a", 0, 0, 0.5096], ["O", "9b", 0.0146, 0.3564, 0.7832], ["O", "9b", 0.0657, 0.6916, 0.2761]], "relaxed_in": "r²SCAN", "starting_structure": "a calculated one from the Alexandria database"}, "values": {"bulk_modulus_GPa": 159, "shear_modulus_GPa": 63.4, "young_modulus_GPa": 168, "poisson_ratio": 0.32, "elastically_stable": true, "elastic_constants_GPa": {"C11": 271, "C12": 143, "C13": 104, "C33": 210, "C44": 62.1, "C14": 7.8, "C15": 6.7}, "density_g_per_cm3": 6.9, "hydrostatic_bulk_modulus_GPa": 156, "bulk_modulus_bounds_GPa": [156, 162], "shear_modulus_bounds_GPa": [62.4, 64.3], "universal_anisotropy_index": 0.19, "bulk_over_shear_modulus": 2.51, "young_moduli_along_x_y_z_GPa": [178, 178, 158], "linear_compressibilities_along_x_y_z_per_TPa": [1.62, 1.62, 3.16], "longitudinal_sound_speed_km_per_s": 5.94, "transverse_sound_speed_km_per_s": 3.03, "mean_sound_speed_km_per_s": 3.4, "debye_temperature_K": 429, "minimum_lattice_thermal_conductivity_W_per_m_K": 1.2}, "ground_state": {"method": "r²SCAN", "program": "dft", "energy_above_hull_meV_per_atom": 67, "magnetic_order": "none"}, "run_times": {"this_property": ["r²SCAN relaxation in a fixed cell for the elastic constants, 4 runs (10 atoms, 162 k-points): from 19 s (4 steps) to 26 s (5 steps) on 16 vCPUs (AMD EPYC), summing to 86 s."]}}